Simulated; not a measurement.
{"formula": "Y3Bi2S", "space_group": "P-3m1", "property": "optical response and colour of a metal", "method": {"name": "r²SCAN+rVV10", "program": "dft", "known_error": "In our tests on 21 metals, its reflectance near 633 nm missed the measured one by 4 percentage points in the median, but by 19 to 28 in copper, TiN and AuAl₂, and in an earlier test by 38 in VN."}, "notes": ["The spectrum is that of independent particles, without local fields or spin–orbit coupling. The free electrons' damping isn't calculated, but taken as 0.1 eV. The transitions between bands are smeared by 0.1 eV, and their lifetimes, which would smooth peaks and dips, are left out.", "A reflectance is a flat surface's at normal incidence, and the colour is that of its mirror reflection in daylight. They and ε are means over polarisations. The film is free-standing and has that mean ε, and the sunlight is AM1.5G. The sphere is far smaller than the wavelength, and a value for a range is a mean over photon energy.", "The lowest plasmon is taken as the first energy at which ε₁ rises through zero with an ε₂ under 2, or under 5 if that zero is sharp. The strongest peak of energy loss can lie far higher. Over 8 eV ε₁ often grazes zero, so the plasmon can be many eV wide, and another zero could have counted. Its energy hasn't been tested against measurement."], "structure": {"cell": {"a": 4.258, "c": 10.495}, "sites": [["Y", "1a", 0, 0, 0], ["Y", "2d", "1/3", "2/3", 0.359], ["Bi", "2d", "1/3", "2/3", 0.8207], ["S", "1b", 0, 0, 0.5]], "relaxed_in": "r²SCAN+rVV10", "starting_structure": "a calculated one from the Open Quantum Materials Database"}, "values": {"unscreened_plasma_energy_of_free_electrons_eV": 3.12, "least_unscreened_plasma_energy_over_polarisations_eV": 2.24, "polarisation_of_plasmon_and_onset": "across c", "lowest_plasmon_eV": 15.46, "interband_onset_eV": 0.37, "reflectance_percent": {"450 nm": 39, "550 nm": 39, "633 nm": 38, "650 nm": 38}, "permittivity_at_633_nm": {"ε1": 7.8, "ε2": 11}, "interband_ε2": {"0.5 eV": 3.1, "0.75 eV": 21, "1 eV": 16, "1.25 eV": 7.9, "1.5 eV": 6.6, "2 eV": 11, "3 eV": 11, "5 eV": 8.4}, "colour_CIELAB": {"L*": 69, "a*": -1, "b*": -1, "C*": 1}, "sunlight_absorbed_by_an_opaque_piece_percent": 59, "daylight_through_a_10_nm_film_percent": 36, "width_of_hyperbolic_range_eV": 0.11, "absorption_of_a_small_sphere_in_water_um2_per_um3": {"400 to 700 nm": 14, "700 to 1350 nm": 7.8}, "mean_interband_ε2_from_800_to_2500_nm": 12}, "ground_state": {"method": "r²SCAN+rVV10", "program": "dft", "energy_above_hull_meV_per_atom": 68, "magnetic_order": "none"}, "notes_on_the_results": {"notes": ["The free electrons' plasma energy is 3.12 eV (3.5 across c and 2.2 along c). The plasmon is given for light polarised across c, where the crystal conducts best. That polarisation's ε₁ first rises through zero at 1.16 eV, but with an ε₂ of 7.7 that is too damped to count as a plasmon. The lowest zero that is sharp, or has little loss, is the plasmon at 15.46 eV.", "Up to 8 eV, the mean ε₂ of the transitions between bands has local peaks of 25 at 0.8 eV and 12 at 2.6 eV. For light polarised across c, the ε₂ of the transitions between bands first reaches 1 at 0.37 eV. A clear window, in which it stays under 1 just above the plasmon, is looked for only where the plasmon lies under 5 eV.", "At 633 nm, depending on the polarisation, it reflects 40% across c and 35% along c, a contrast of 5 points.", "Between 0.5 and 5 eV, a small sphere of it in water absorbs with its most prominent peak at 1.16 eV, where its cross-section for each volume is 11 μm² per μm³ and ε is 0.10 + 7.6i for the polarisation that absorbs most. By 5 eV that cross-section has risen further, to 51. The sphere's plasmon needs ε₁ near −3.5 and a small ε₂.", "From 0.45 eV to 0.56 eV the crystal is hyperbolic: ε₁ is negative for one polarisation and positive for another, and in both larger in size than ε₂. The loss matters least at 0.48 eV, where ε is −27 + 14i across c and 11 + 5.1i along c. Its lower end is set by the positive ε₁, and just beyond it ε is 5.7 + 6.2i along c. Its upper end is set by the negative ε₁, and just beyond it ε is −12 + 13i across c."]}, "run_times": {"this_property": ["r²SCAN+rVV10 single point with independent-particle optics (6 atoms, 450 k-points, 96 bands, k·p interpolation between the k-points): 43 s on 4 vCPUs (AMD EPYC)."]}}